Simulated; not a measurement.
{"formula": "Mg4RhBi", "space_group": "C2/c", "property": "orbital make-up of the electronic states", "method": {"name": "r²SCAN, with Löwdin's projections of the states", "program": "our DFT code", "known_error": "In our tests on 61 crystals, our DFT code and VASP agreed within 0.05 eV on a centre and 1 point on a share nine times in ten, but another choice of orbitals often changes a share by 10 to 60% of itself, and typically moves a centre by 0.1 eV, or by 0.3 for an early metal's d and 0.7 for a metal's p."}, "notes": ["Our DFT code projects the states on free atoms' orbitals, made orthogonal by Löwdin's method, and our own script averages over energy, so counts and shares are approximate.", "A shell's centre is the mean energy of the middle 80% of its filled states, over all its element's atoms, and its marks are the means around their 10% and 90% points. Its count includes its share of the bonds, so a formally empty shell has one too.", "Energies are from the Fermi level, and states are counted down to −12 eV, or −17 for Bi 6s and Bi 6p. A shell may have gaps between its marks, so its centre is a mean and needn't be a level. Weight in a distant band can pull a mark far out, and the centre too.", "Densities of states are of both spins, and are converged to about 5%, except beside narrow peaks and in dips. Those at the Fermi level are averaged over about 0.1 eV, so beside a steep edge they take in its tail.", "These states are calculated without spin–orbit coupling, which would split Bi 6p."], "caution": "Some of these results are doubtful; see the notes after them.", "structure": {"cell": {"a": 7.803, "b": 13.204, "c": 5.792, "beta": 99.6}, "sites": [["Mg", "8f", 0.1059, 0.1541, 0.0189], ["Mg", "8f", 0.233, 0.4439, 0.443], ["Rh", "4e", 0, 0.0009, 0.25], ["Bi", "4e", 0, 0.6496, 0.25]], "relaxed_in": "r²SCAN", "starting_structure": "a calculated one from the Alexandria database"}, "values": {"filled_shells": {"Rh 4d": {"electrons_per_atom": 9.0, "centre_eV": -2.15, "lower_mark_eV": -3.3, "upper_mark_eV": -0.8}, "Bi 6s": {"electrons_per_atom": 1.9, "centre_eV": -11.19, "lower_mark_eV": -11.4, "upper_mark_eV": -8.2}, "Bi 6p": {"electrons_per_atom": 4.8, "centre_eV": -2.66, "lower_mark_eV": -4.5, "upper_mark_eV": -1.0}}, "states_at_the_fermi_level_per_eV_per_atom": 0.3, "mean_states_per_eV_per_atom_in_ranges_from_the_fermi_level": {"−1.5 to 0 eV": 0.48, "−0.3 to 0 eV": 0.41, "0 to 0.3 eV": 0.26, "0 to 1.5 eV": 0.31}, "shares_at_the_fermi_level_percent": {"Rh 4d": 20, "Bi 6p": 17, "Bi 6s": 1, "the rest": 62}, "states_at_the_fermi_level_per_eV_per_atom_of_its_element": {"Rh 4d": 0.35, "Bi 6s": 0.017, "Bi 6p": 0.3}}, "ground_state": {"method": "r²SCAN", "program": "our DFT code", "energy_above_hull_meV_per_atom": 66, "magnetic_order": "none"}, "notes_on_the_results": {"notes": ["Within 1.5 eV of the Fermi level the density of states, per eV and atom and averaged over about 0.1 eV, is highest (0.85) at the lower end of that range. Within 1.5 eV of the Fermi level it is lowest (0.21) at +1.15 eV.", "The rest of the states lies in shells that aren't named, such as most elements' outer s, or in no orbital, as between the atoms. At the Fermi level it is so large that the named shells are a poor description. Most metals' empty p shells aren't projected on, so their neighbours' counts and shares take in part of that weight."]}, "run_times": {"this_property": ["Our DFT code, r²SCAN single point with density of states (12 atoms, 6×6×6 k-mesh, 1,200-point k-mesh for the density of states): 36 s on 16 vCPUs (AMD EPYC)."]}}